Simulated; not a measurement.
{"formula": "RbLi2TaSe4", "space_group": "Ama2", "property": "relaxed structure and formation energy", "method": {"name": "r²SCAN+rVV10", "program": "dft"}, "notes": ["A learned potential took the relaxation's first steps, and DFT finished it. No distortion of lower symmetry was looked for, except any that an order of spins or orbitals brings, so the crystal may be unstable against one.", "The values with spin–orbit coupling rest on a further run, with no atom moved. All the others leave it out.", "The hull is built from a list of measured and predicted phases of these elements, in the same method. Most of those were relaxed by a learned potential and then loosely by DFT, which in a few left the potential's cell as it was.", "In our tests the cohesive energies of 22 transition metals missed by 0.4 eV per atom on average, and a compound carries its elements' errors in proportion.", "A label such as Li1 counts that element's sites, in the structure's order.", "The formation energy is relative to bcc Rb, bcc Li, bcc Ta and trigonal Se.", "Our list of phases has no other structure of this formula, so none was compared.", "The gap in r²SCAN+rVV10 is typically 20 to 30% too narrow, by our tests."], "values": {"formation_energy_eV_per_atom": -1.222, "energy_above_hull_meV_per_atom": 21, "cohesive_energy_eV_per_atom": 4.12, "band_gap_eV": 2.42, "gap_is_direct": false, "least_direct_gap_eV": 2.46, "density_g_per_cm3": 4.22, "volume_Å3_per_atom": 29.31, "magnetic_order": "none", "formation_energy_with_spin_orbit_eV_per_atom": -1.222, "band_gap_with_spin_orbit_eV": 2.4, "least_direct_gap_with_spin_orbit_eV": 2.42, "dimensions_of_bonding": 3, "is_polar": true, "nearest_neighbours_Å": {"Ta–Se": 2.37, "Li–Se": 2.55, "Rb–Se": 3.67}, "neighbours": {"Rb": "11 Se at 3.67 to 4.37 Å and 3 Ta (1 at 4.20 and 2 at 4.37 Å) [2 more Se at 5.12 Å]", "Li1 and Li2": "4 Se at 2.55 to 2.57 Å [LiSe₄, with angles of 99 to 132°]", "Ta": "4 Se (1 at 2.37, 2 at 2.40 and 1 at 2.41 Å) [TaSe₄ tetrahedron]", "Se1": "1 Ta at 2.37 Å, 1 Li at 2.57 Å and 4 Rb (1 at 3.67, 1 at 3.69 and 2 at 3.95 Å)", "Se2": "1 Ta at 2.41 Å, 3 Li (1 at 2.55 and 2 at 2.57 Å) and 1 Rb at 3.90 Å", "Se3": "1 Ta at 2.40 Å, 2 Li at 2.55 and 2.57 Å and 3 Rb (1 at 3.73, 1 at 3.94 and 1 at 4.37 Å)"}, "shortest_distances_of_other_pairs_Å": {"Li–Ta": 3.05, "Li–Li": 3.91}, "lowest_mixture_of_other_formulas": [{"formula": "Li3TaSe4", "space_group": "C2/c", "share_of_atoms": 0.5, "formation_energy_eV_per_atom": -1.181, "structure_is_by_analogy": true}, {"formula": "Rb2LiTaSe4", "space_group": "Fddd", "share_of_atoms": 0.5, "formation_energy_eV_per_atom": -1.305, "structure_is_by_analogy": true}], "energy_above_that_mixture_meV_per_atom": 21}, "structure": {"cell": {"a": 7.812, "b": 19.705, "c": 6.093}, "sites": [["Rb", "4b", 0.25, 0.1827, 0], ["Li", "4a", 0, 0, 0.3081], ["Li", "4b", 0.25, 0.392, 0.2482], ["Ta", "4b", 0.25, 0.3811, 0.7485], ["Se", "4b", 0.25, 0.2878, 0.502], ["Se", "4b", 0.25, 0.4849, 0.5388], ["Se", "8c", 0.0012, 0.3809, 0.9788]], "relaxed_in": "r²SCAN+rVV10", "before_relaxation": {"source": "a guess, made by putting other elements into another crystal's structure, and relaxing or resizing it with learned potentials", "space_group": "Ama2", "cell": {"a": 7.94, "b": 19.957, "c": 6.149}, "sites": [["Rb", "4b", 0.25, 0.1878, 0], ["Li", "4a", 0, 0, 0.282], ["Li", "4b", 0.25, 0.3904, 0.2329], ["Ta", "4b", 0.25, 0.3823, 0.7316], ["Se", "4b", 0.25, 0.2892, 0.4901], ["Se", "4b", 0.25, 0.4843, 0.5203], ["Se", "8c", 0.0049, 0.3821, 0.9597]]}}, "notes_on_the_results": {"notes": ["Through its 4 Se, Li1 shares edges with 2 Ta, and corners with 6 Li (Li–Se–Li 99 to 122°). Through its 4 Se, Li2 shares edges with 2 Ta, and corners with 4 Li (Li–Se–Li 101 to 122°). Through its 4 Se, Ta shares edges with 4 Li. That count leaves out Rb.", "No moments survive from a start with parallel spins.", "The band gap is indirect, from the zone-boundary point k = (0, 1, 0) to Γ. The least direct gap lies at the zone-boundary point k = (0, 1, 0). Here k is in the reciprocal axes of the conventional cell."], "on_the_method": {"known_error": "On compounds with a large volume per atom in our tests, it missed measured formation enthalpies by 0.06 eV per atom and volumes by 1.7% on average. Its competing phases and elements may have used any of our builds. Put on one zero, their energies agreed within 0.13 meV per atom in nine of ten, but about one magnetic run in fifty ended in another state."}}, "run_times": {"relaxation_and_ground_state": ["The learned potential PET-MAD, first guess at the structure, which DFT may not use (16 atoms): 11 s on 4 vCPUs (AMD EPYC).", "r²SCAN+rVV10 single point, 2 runs (16 atoms): 19 s (20 k-points) and 44 s (24 k-points, spin-polarised) on 4 vCPUs (Intel Xeon).", "r²SCAN+rVV10 single point (16 atoms, 96 k-points): 21 s on 16 vCPUs (Intel Xeon).", "r²SCAN+rVV10 relaxation (16 atoms, 24 k-points, 6 steps): 14 s on 16 vCPUs (Intel Xeon).", "r²SCAN+rVV10 single point with band energies (16 atoms, 24 k-points, bands at 49 k-points): 23 s on 16 vCPUs (Intel Xeon).", "r²SCAN+rVV10 single point with band energies (16 atoms, 24 k-points, bands at 8 k-points): 35 s on 4 vCPUs (Intel Xeon).", "r²SCAN+rVV10+SOC single point with band energies (16 atoms, 20 k-points, bands at 11 k-points): 35 s on 16 vCPUs (Intel Xeon).", "Together these used 32 vCPU-minutes."]}}